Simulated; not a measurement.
{"series": "Single impacts of Ar at 50 eV on TiN(111), with a full layer of O in the places of the next N, along the normal", "what_changes": "the aim", "about": "These values are gathered from the members' own records, and the series may have further members that aren't given here. A pair of members is compared in the methods that have both. The methods disagree on it if two put it in opposite orders, each by more than any stated margin, and it's otherwise too close to tell if one is within that margin. Signs are counted likewise. A percentage is null where the mean size is within the margin. Agreement between methods doesn't show that they're right.", "quantities": [{"quantity": "the share of its energy that the projectile takes away, in %", "methods_and_checks": ["Each value is from one trajectory of a neutral atom into a slab at rest, by Born–Oppenheimer dynamics in VASP in the functional that is named. It hasn't been checked against measurements. The periodic cells are small, which can change what leaves and the damage. Such cells were tested against much larger ones with Ar, on a learned potential. Where either cell lost an atom off its top, both lost as many in about 70%. The counts of broken bonds differed by 28% of their mean. Bonds are judged by distance."], "members": [{"member": "a point 0.1 Å from the highest Ti atom", "note": "In r²SCAN: The Ar is reflected, and keeps 2.19 eV (4.4% of its energy). Nothing else leaves within 599 fs. No bond is left broken or new. Its own record lists a doubt.", "r²SCAN": 4.4}, {"member": "point 1 of an evenly scattered sequence", "note": "In r²SCAN: The Ar is reflected, and keeps 3.59 eV (7.2% of its energy). Nothing else leaves within 468 fs. No bond is left broken or new. Its own record lists a doubt.", "r²SCAN": 7.2}]}, {"quantity": "the projectile's greatest depth beneath the host's highest atom, in Å", "methods_and_checks": ["Each value is from one trajectory of a neutral atom into a slab at rest, by Born–Oppenheimer dynamics in VASP in the functional that is named. It hasn't been checked against measurements."], "members": [{"member": "a point 0.1 Å from the highest Ti atom", "note": "Its own record lists a doubt.", "r²SCAN": -1.11}, {"member": "point 1 of an evenly scattered sequence", "note": "Its own record lists a doubt.", "r²SCAN": -0.84}]}, {"quantity": "the greatest kinetic energy of any of the slab's atoms, in eV", "methods_and_checks": ["Each value is from one trajectory of a neutral atom into a slab at rest, by Born–Oppenheimer dynamics in VASP in the functional that is named. It hasn't been checked against measurements."], "members": [{"member": "a point 0.1 Å from the highest Ti atom", "note": "Its own record lists a doubt.", "r²SCAN": 32.15}, {"member": "point 1 of an evenly scattered sequence", "note": "Its own record lists a doubt.", "r²SCAN": 18.44}]}, {"quantity": "the potential energy at the step with the greatest force on the projectile, in eV", "methods_and_checks": ["Single points in VASP on structures from one r²SCAN trajectory for each member, counted from the slab at rest and the projectile far away. All the methods share those structures, and what an impact leaves is partly chance, so their agreement doesn't make a jump between members a trend. No such energy has been checked against a measurement."], "members": [{"member": "a point 0.1 Å from the highest Ti atom", "note": "Its own record lists a doubt.", "r²SCAN": 30.48, "r²SCAN+rVV10": 30.26, "PBEsol": 29.03, "RPBE": 31.16}, {"member": "point 1 of an evenly scattered sequence", "note": "Its own record lists a doubt.", "r²SCAN": 18.34, "r²SCAN+rVV10": 18.12, "PBEsol": 17.23, "RPBE": 18.84}], "agreement": {"margin": 0.2, "all methods": {"on_each_member's_sign": {"agree": 2, "disagree": 0}, "on_each_pair's_order": {"agree": 1, "disagree": 0}}, "r²SCAN+rVV10 against r²SCAN": {"on_each_member's_sign": {"agree": 2, "disagree": 0}, "on_each_pair's_order": {"agree": 1, "disagree": 0}, "mean_difference": -0.22, "mean_absolute_difference_as_percent_of_the_mean_size": 0.9, "mean_absolute_difference_in_changes_between_members_as_percent_of_their_mean_size": 0.0}, "PBEsol against r²SCAN": {"on_each_member's_sign": {"agree": 2, "disagree": 0}, "on_each_pair's_order": {"agree": 1, "disagree": 0}, "mean_difference": -1.28, "mean_absolute_difference_as_percent_of_the_mean_size": 5.2, "mean_absolute_difference_in_changes_between_members_as_percent_of_their_mean_size": 2.8}, "RPBE against r²SCAN": {"on_each_member's_sign": {"agree": 2, "disagree": 0}, "on_each_pair's_order": {"agree": 1, "disagree": 0}, "mean_difference": 0.59, "mean_absolute_difference_as_percent_of_the_mean_size": 2.4, "mean_absolute_difference_in_changes_between_members_as_percent_of_their_mean_size": 1.5}}}]}